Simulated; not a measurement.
{"formula": "BiMo2O7(O3)", "space_group": "P2_1/m", "property": "electric field gradients and quadrupole couplings", "method": {"name": "r²SCAN+rVV10", "program": "dft", "known_error": "In our tests on 74 crystals, none a known magnet or with a U, 83 quadrupole couplings lay typically 10% from the measured ones, but small ones can be far off, and in four salts with nearly degenerate d orbitals Fe's Mössbauer splittings were mostly 1.6 to 3 times too large."}, "notes": ["The gradients are for atoms at rest. Vzz is the tensor's principal value of largest size. A coupling is the size of eQVzz/h, for the isotope's tabulated quadrupole moment Q (Stone, IAEA, INDC(NDS)-0833, 2021, and for Bi arXiv:2503.19488). A site's number counts its element's sites in the structure's order. The gradients are calculated with harder PAW data than usual, which can change the gradients at elements other than Bi by about a tenth.", "Spin–orbit coupling is left out, which can move the gradients at and beside Bi. In our tests it moved some heavy elements' by next to nothing, and Bi's in Bi₂Se₃ by over half.", "The gradients are those of the magnetic state, whose order, uneven filling of the orbitals or slight distortion can give a site a gradient or an asymmetry that the structure's symmetry forbids. Where it makes a site's atoms differ, the largest is given. An NQR line leaves out the hyperfine field of that order, which would split it.", "The remaining notes are on the crystal's structure and ground state.", "r²SCAN+rVV10 can choose the wrong magnetic order, or give one to a crystal that really has none."], "caution": "Some of these results are doubtful; see the notes after them.", "values": {"sites": {"Bi": {"Vzz_1e21_V_per_m2": -22.3, "asymmetry": 0.36, "Vzz_axis": "at 51° to its shortest bond (to O)", "isotope": "209Bi", "quadrupole_coupling_size_MHz": 228, "highest_NQR_line_MHz": 37.6}, "Mo": {"Vzz_1e21_V_per_m2": -10.1, "asymmetry": 0.95, "isotope": "95Mo", "quadrupole_coupling_size_MHz": 5.38, "highest_NQR_line_MHz": 1.43}, "O1": {"Vzz_1e21_V_per_m2": 5.37, "asymmetry": 0.95, "isotope": "17O", "quadrupole_coupling_size_MHz": 3.32, "highest_NQR_line_MHz": 0.886}, "O2": {"Vzz_1e21_V_per_m2": 18.8, "asymmetry": 0.7, "isotope": "17O", "quadrupole_coupling_size_MHz": 11.6, "highest_NQR_line_MHz": 3.23}, "O3": {"Vzz_1e21_V_per_m2": 27.7, "asymmetry": 0.22, "isotope": "17O", "quadrupole_coupling_size_MHz": 17.2, "highest_NQR_line_MHz": 5.1}, "O4": {"Vzz_1e21_V_per_m2": -3.98, "asymmetry": 0.41, "isotope": "17O", "quadrupole_coupling_size_MHz": 2.46, "highest_NQR_line_MHz": 0.717}, "O5": {"Vzz_1e21_V_per_m2": -4.01, "asymmetry": 0.5, "isotope": "17O", "quadrupole_coupling_size_MHz": 2.49, "highest_NQR_line_MHz": 0.713}, "O6": {"Vzz_1e21_V_per_m2": -3.25, "asymmetry": 0.66, "isotope": "17O", "quadrupole_coupling_size_MHz": 2.01, "highest_NQR_line_MHz": 0.563}}}, "structure": {"cell": {"a": 5.701, "b": 11.502, "c": 6.155, "beta": 115.14}, "sites": [["Bi", "2e", 0.2461, 0.25, 0.1433], ["Mo", "4f", 0.4087, 0.596, 0.2952], ["O", "2e", 0.5148, 0.25, 0.5536], ["O", "2e", 0.9468, 0.25, 0.4288], ["O", "4f", 0.0144, 0.154, 0.3453], ["O", "4f", 0.079, 0.6168, 0.1369], ["O", "4f", 0.4479, 0.0662, 0.3382], ["O", "4f", 0.4498, 0.1243, 0.8942]], "relaxed_in": "r²SCAN+rVV10", "starting_structure": "a calculated one from the Alexandria database"}, "ground_state": {"method": "r²SCAN+rVV10", "program": "dft", "energy_above_hull_meV_per_atom": 133, "magnetic_order": "ferromagnetic", "kind_of_order_is_decided_in_this_method": false}, "notes_on_the_results": {"notes": ["By Löwdin's projections, Bi's p orbital along the axis of Vzz holds 0.53 electrons, and the two across it 0.46 each on average. These counts move charge from anions to cations, so they compare only between sites with like neighbours, and to about 0.03 electron. In our tests an imbalance of under 0.2 electron followed the gradient poorly.", "Where the asymmetry is near 1, Vzz's sign and axis say little.", "The remaining notes are on the crystal's structure and ground state.", "The magnetic order is undecided, since the lowest states are too close to rank with confidence.", "Where a spin is spread over several atoms, as here, the gap in r²SCAN+rVV10 was typically about half of HSE06's in our tests."]}, "run_times": {"this_property": ["r²SCAN+rVV10 single point with electric field gradients (26 atoms, 126 k-points, spin-polarised, 800 eV cutoff): 90 s on 16 vCPUs (AMD EPYC).", "r²SCAN+rVV10 single point (26 atoms, 126 k-points, spin-polarised): 41 s on 16 vCPUs (AMD EPYC).", "Together these used 35 vCPU-minutes."]}}